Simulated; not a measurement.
{"material": "amorphous Mg₂Y₂O₅ on 4H-SiC", "family": "amorphous insulators on GaN and silicon carbide", "design": {"channel": "4H-SiC", "host": "Y", "guest": "Mg", "share": 0.5, "nitrogen": 0}, "what": "one periodic stack of amorphous Mg₂Y₂O₅ and 4H-SiC(0001), with two interfaces", "formula": "Mg22Y22C120H24O67Si120", "method": "Quenched from the melt with the learned potential PET-MAD, and partly relaxed in r²SCAN with the channel's inner planes held. The barriers use this stack's line-up, HSE06 edges for the channel, and dielectric-dependent PBE0 edges for the vibrating glass. The channel is two mirrored halves, whose backs are capped with hydrogen and face each other across a gap.", "check_against_measurements": {"summary": "Barriers for holes were compared with 18 photoemission values from three groups, mostly of simple oxides on GaN. A change of insulator within one group's values was 0.63 eV off, against 1.03 eV for predicting no change, but among the metal oxides alone it was hardly better than predicting no change. Barriers for electrons failed the same check (1.6 eV off, no better than no change), and oxynitrides, the interface's own dipole and the other properties are unchecked.", "properties": {"barrier for holes": {"bar": "missed, with an error in a change of 0.63 eV, where 0.5 was allowed and predicting no change gives 1.03", "least_change_taken_as_resolved": "0.65 eV"}}, "failed": {"barrier for electrons": "an error in a change of 1.63 eV, against a bar of 0.50 and 1.60 for predicting no change"}}, "known_limit": "Against 12 measured cases on GaN and SiC, ten of this method's conduction edges were within about 0.8 eV, as often high as low. MgO's was about 3 eV too low, and that of an oxide of Al and Ti 1.5 eV too high. So a change in the barrier for electrons between insulators was no better than predicting none.", "caveats": ["By our own rule, a cell is partly crystallised if its cations' strongest Bragg peak is over half a perfect crystal's. Glassy ones have 0.15 to 0.4 of it, and some lie between.", "The hybrid's gaps of these glasses can miss those of real films by about 2 eV either way. Silica's is 9.9 eV against a measured 8.9 (Afanas'ev and Stesmans, 2000), and MgO's barriers on GaN are 2.3 eV for holes and 0.1 for electrons, against a measured 1.2 and 2.8 (Supardan and colleagues, 2019)."], "quench_ps": 13.8, "partly_crystallised": false, "strongest_bragg_peak_of_the_cations": 0.393, "barriers_ev": {"electrons": 0.655, "holes": 1.877}, "r2scan_gap_at_one_k_point_ev": 1.464, "largest_force_left_ev_angstrom": 0.105, "structure_from_learned_potential": {"lattice_angstrom": [[9.228, 5.328, 0.0], [-9.228, 5.328, 0.0], [0.0, 0.0, 46.661]], "sites_fractional": [["Si", 0.0, 0.5022, 0.5795], ["Si", 0.168, 0.8395, 0.5879], ["Si", 0.0009, 0.0052, 0.588], ["Si", 0.1702, 0.3398, 0.5868], ["Si", 0.3368, 0.6709, 0.5859], ["Si", 0.331, 0.1718, 0.5876], ["Si", 0.5044, 0.5075, 0.5872], ["Si", 0.6717, 0.8368, 0.5869], ["Si", 0.4995, 0.0036, 0.5881], ["Si", 0.6642, 0.3335, 0.5891], ["Si", 0.8375, 0.6715, 0.5879], ["Si", 0.8317, 0.1666, 0.589], ["C", 0.1674, 0.6709, 0.5738], ["C", 0.3338, 0.0047, 0.5743], ["C", 0.1668, 0.1713, 0.5736], ["C", 0.3361, 0.5043, 0.5732], ["C", 0.5034, 0.8384, 0.5738], ["C", 0.5006, 0.3367, 0.5746], ["C", 0.6714, 0.6706, 0.5734], ["C", 0.835, 0.0042, 0.5738], ["C", 0.6672, 0.1697, 0.5748], ["C", 0.8317, 0.5009, 0.5745], ["C", 0.002, 0.8375, 0.5742], ["C", 0.9994, 0.3341, 0.5741], ["Si", 0.1672, 0.668, 0.5325], ["Si", 0.3334, 0.0013, 0.5336], ["Si", 0.1669, 0.1672, 0.5334], ["Si", 0.3344, 0.5005, 0.5331], ["Si", 0.5013, 0.8346, 0.5334], ["Si", 0.4998, 0.3334, 0.5338], ["Si", 0.6676, 0.6677, 0.5333], ["Si", 0.8333, 0.0005, 0.5335], ["Si", 0.6662, 0.1666, 0.534], ["Si", 0.832, 0.4998, 0.5328], ["Si", 0.0002, 0.8347, 0.5336], ["Si", 0.9994, 0.3323, 0.5327], ["C", 0.1667, 0.5, 0.52], ["C", 0.3333, 0.8333, 0.52], ["C", 0.1667, 1.0, 0.52], ["C", 0.3333, 0.3333, 0.52], ["C", 0.5, 0.6667, 0.52], ["C", 0.5, 0.1667, 0.52], ["C", 0.6667, 0.5, 0.52], ["C", 0.8333, 0.8333, 0.52], ["C", 0.6667, 1.0, 0.52], ["C", 0.8333, 0.3333, 0.52], ["C", 0.0, 0.6667, 0.52], ["C", 0.0, 0.1667, 0.52], ["Si", 0.1667, 0.5, 0.4794], ["Si", 0.3333, 0.8333, 0.4794], ["Si", 0.1667, 1.0, 0.4794], ["Si", 0.3333, 0.3333, 0.4794], ["Si", 0.5, 0.6667, 0.4794], ["Si", 0.5, 0.1667, 0.4794], ["Si", 0.6667, 0.5, 0.4794], ["Si", 0.8333, 0.8333, 0.4794], ["Si", 0.6667, 1.0, 0.4794], ["Si", 0.8333, 0.3333, 0.4794], ["Si", 0.0, 0.6667, 0.4794], ["Si", 0.0, 0.1667, 0.4794], ["C", 0.1667, 0.6667, 0.4659], ["C", 0.3333, 0.0, 0.4659], ["C", 0.1667, 0.1667, 0.4659], ["C", 0.3333, 0.5, 0.4659], ["C", 0.5, 0.8333, 0.4659], ["C", 0.5, 0.3333, 0.4659], ["C", 0.6667, 0.6667, 0.4659], ["C", 0.8333, 0.0, 0.4659], ["C", 0.6667, 0.1667, 0.4659], ["C", 0.8333, 0.5, 0.4659], ["C", 0.0, 0.8333, 0.4659], ["C", 0.0, 0.3333, 0.4659], ["Si", 0.1667, 0.6667, 0.4254], ["Si", 0.3333, 0.0, 0.4254], ["Si", 0.1667, 0.1667, 0.4254], ["Si", 0.3333, 0.5, 0.4254], ["Si", 0.5, 0.8333, 0.4254], ["Si", 0.5, 0.3333, 0.4254], ["Si", 0.6667, 0.6667, 0.4254], ["Si", 0.8333, 0.0, 0.4254], ["Si", 0.6667, 0.1667, 0.4254], ["Si", 0.8333, 0.5, 0.4254], ["Si", 0.0, 0.8333, 0.4254], ["Si", 0.0, 0.3333, 0.4254], ["C", 1.0, 0.5, 0.412], ["C", 0.1667, 0.8333, 0.412], ["C", 0.0, 0.0, 0.412], ["C", 0.1667, 0.3333, 0.412], ["C", 0.3333, 0.6667, 0.412], ["C", 0.3333, 0.1667, 0.412], ["C", 0.5, 0.5, 0.412], ["C", 0.6667, 0.8333, 0.412], ["C", 0.5, 1.0, 0.412], ["C", 0.6667, 0.3333, 0.412], ["C", 0.8333, 0.6667, 0.412], ["C", 0.8333, 0.1667, 0.412], ["Si", 1.0, 0.5, 0.3715], ["Si", 0.1667, 0.8333, 0.3715], ["Si", 0.0, 0.0, 0.3715], ["Si", 0.1667, 0.3333, 0.3715], ["Si", 0.3333, 0.6667, 0.3715], ["Si", 0.3333, 0.1667, 0.3715], ["Si", 0.5, 0.5, 0.3715], ["Si", 0.6667, 0.8333, 0.3715], ["Si", 0.5, 1.0, 0.3715], ["Si", 0.6667, 0.3333, 0.3715], ["Si", 0.8333, 0.6667, 0.3715], ["Si", 0.8333, 0.1667, 0.3715], ["C", 0.1667, 0.6667, 0.3579], ["C", 0.3333, 0.0, 0.3579], ["C", 0.1667, 0.1667, 0.3579], ["C", 0.3333, 0.5, 0.3579], ["C", 0.5, 0.8333, 0.3579], ["C", 0.5, 0.3333, 0.3579], ["C", 0.6667, 0.6667, 0.3579], ["C", 0.8333, 0.0, 0.3579], ["C", 0.6667, 0.1667, 0.3579], ["C", 0.8333, 0.5, 0.3579], ["C", 0.0, 0.8333, 0.3579], ["C", 0.0, 0.3333, 0.3579], ["H", 0.1667, 0.6667, 0.335], ["H", 0.3333, 0.0, 0.335], ["H", 0.1667, 0.1667, 0.335], ["H", 0.3333, 0.5, 0.335], ["H", 0.5, 0.8333, 0.335], ["H", 0.5, 0.3333, 0.335], ["H", 0.6667, 0.6667, 0.335], ["H", 0.8333, 0.0, 0.335], ["H", 0.6667, 0.1667, 0.335], ["H", 0.8333, 0.5, 0.335], ["H", 0.0, 0.8333, 0.335], ["H", 0.0, 0.3333, 0.335], ["Si", 0.0005, 0.5018, 0.9978], ["Si", 0.168, 0.8348, 0.9993], ["Si", 0.9984, 0.9971, 0.9982], ["Si", 0.1709, 0.3408, 0.9979], ["Si", 0.3365, 0.6729, 0.9984], ["Si", 0.3356, 0.1686, 0.0072], ["Si", 0.5035, 0.5044, 0.9978], ["Si", 0.6679, 0.8356, 0.9978], ["Si", 0.5079, 0.0065, 0.0015], ["Si", 0.6712, 0.3358, 0.9988], ["Si", 0.8328, 0.6654, 0.0015], ["Si", 0.8386, 0.1726, 0.9999], ["C", 0.1686, 0.6693, 0.0125], ["C", 0.3352, 0.0012, 0.0139], ["C", 0.1668, 0.1686, 0.0115], ["C", 0.3371, 0.5044, 0.0119], ["C", 0.5022, 0.836, 0.0133], ["C", 0.5028, 0.3368, 0.0126], ["C", 0.6659, 0.6681, 0.0132], ["C", 0.836, 0.0026, 0.0126], ["C", 0.6724, 0.1723, 0.014], ["C", 0.8343, 0.4996, 0.0138], ["C", 0.0026, 0.8354, 0.0133], ["C", 0.0051, 0.3371, 0.013], ["Si", 0.1666, 0.6666, 0.0532], ["Si", 0.3333, 0.9993, 0.0548], ["Si", 0.1655, 0.167, 0.054], ["Si", 0.3341, 0.5016, 0.0531], ["Si", 0.5006, 0.8333, 0.0536], ["Si", 0.5014, 0.335, 0.0543], ["Si", 0.6658, 0.6671, 0.0535], ["Si", 0.8334, 0.9999, 0.0533], ["Si", 0.6686, 0.1681, 0.0541], ["Si", 0.8339, 0.4994, 0.0538], ["Si", 0.0001, 0.8334, 0.0537], ["Si", 0.0011, 0.3345, 0.0534], ["C", 0.1667, 0.5, 0.0673], ["C", 0.3333, 0.8333, 0.0673], ["C", 0.1667, 1.0, 0.0673], ["C", 0.3333, 0.3333, 0.0673], ["C", 0.5, 0.6667, 0.0673], ["C", 0.5, 0.1667, 0.0673], ["C", 0.6667, 0.5, 0.0673], ["C", 0.8333, 0.8333, 0.0673], ["C", 0.6667, 1.0, 0.0673], ["C", 0.8333, 0.3333, 0.0673], ["C", 0.0, 0.6667, 0.0673], ["C", 0.0, 0.1667, 0.0673], ["Si", 0.1667, 0.5, 0.1079], ["Si", 0.3333, 0.8333, 0.1079], ["Si", 0.1667, 1.0, 0.1079], ["Si", 0.3333, 0.3333, 0.1079], ["Si", 0.5, 0.6667, 0.1079], ["Si", 0.5, 0.1667, 0.1079], ["Si", 0.6667, 0.5, 0.1079], ["Si", 0.8333, 0.8333, 0.1079], ["Si", 0.6667, 1.0, 0.1079], ["Si", 0.8333, 0.3333, 0.1079], ["Si", 0.0, 0.6667, 0.1079], ["Si", 0.0, 0.1667, 0.1079], ["C", 0.1667, 0.6667, 0.1214], ["C", 0.3333, 0.0, 0.1214], ["C", 0.1667, 0.1667, 0.1214], ["C", 0.3333, 0.5, 0.1214], ["C", 0.5, 0.8333, 0.1214], ["C", 0.5, 0.3333, 0.1214], ["C", 0.6667, 0.6667, 0.1214], ["C", 0.8333, 0.0, 0.1214], ["C", 0.6667, 0.1667, 0.1214], ["C", 0.8333, 0.5, 0.1214], ["C", 0.0, 0.8333, 0.1214], ["C", 0.0, 0.3333, 0.1214], ["Si", 0.1667, 0.6667, 0.1619], ["Si", 0.3333, 0.0, 0.1619], ["Si", 0.1667, 0.1667, 0.1619], ["Si", 0.3333, 0.5, 0.1619], ["Si", 0.5, 0.8333, 0.1619], ["Si", 0.5, 0.3333, 0.1619], ["Si", 0.6667, 0.6667, 0.1619], ["Si", 0.8333, 0.0, 0.1619], ["Si", 0.6667, 0.1667, 0.1619], ["Si", 0.8333, 0.5, 0.1619], ["Si", 0.0, 0.8333, 0.1619], ["Si", 0.0, 0.3333, 0.1619], ["C", 1.0, 0.5, 0.1753], ["C", 0.1667, 0.8333, 0.1753], ["C", 0.0, 0.0, 0.1753], ["C", 0.1667, 0.3333, 0.1753], ["C", 0.3333, 0.6667, 0.1753], ["C", 0.3333, 0.1667, 0.1753], ["C", 0.5, 0.5, 0.1753], ["C", 0.6667, 0.8333, 0.1753], ["C", 0.5, 1.0, 0.1753], ["C", 0.6667, 0.3333, 0.1753], ["C", 0.8333, 0.6667, 0.1753], ["C", 0.8333, 0.1667, 0.1753], ["Si", 1.0, 0.5, 0.2158], ["Si", 0.1667, 0.8333, 0.2158], ["Si", 0.0, 0.0, 0.2158], ["Si", 0.1667, 0.3333, 0.2158], ["Si", 0.3333, 0.6667, 0.2158], ["Si", 0.3333, 0.1667, 0.2158], ["Si", 0.5, 0.5, 0.2158], ["Si", 0.6667, 0.8333, 0.2158], ["Si", 0.5, 1.0, 0.2158], ["Si", 0.6667, 0.3333, 0.2158], ["Si", 0.8333, 0.6667, 0.2158], ["Si", 0.8333, 0.1667, 0.2158], ["C", 0.1667, 0.6667, 0.2294], ["C", 0.3333, 0.0, 0.2294], ["C", 0.1667, 0.1667, 0.2294], ["C", 0.3333, 0.5, 0.2294], ["C", 0.5, 0.8333, 0.2294], ["C", 0.5, 0.3333, 0.2294], ["C", 0.6667, 0.6667, 0.2294], ["C", 0.8333, 0.0, 0.2294], ["C", 0.6667, 0.1667, 0.2294], ["C", 0.8333, 0.5, 0.2294], ["C", 0.0, 0.8333, 0.2294], ["C", 0.0, 0.3333, 0.2294], ["H", 0.1667, 0.6667, 0.2523], ["H", 0.3333, 0.0, 0.2523], ["H", 0.1667, 0.1667, 0.2523], ["H", 0.3333, 0.5, 0.2523], ["H", 0.5, 0.8333, 0.2523], ["H", 0.5, 0.3333, 0.2523], ["H", 0.6667, 0.6667, 0.2523], ["H", 0.8333, 0.0, 0.2523], ["H", 0.6667, 0.1667, 0.2523], ["H", 0.8333, 0.5, 0.2523], ["H", 0.0, 0.8333, 0.2523], ["H", 0.0, 0.3333, 0.2523], ["O", 0.8891, 0.7115, 0.9126], ["O", 0.1541, 0.454, 0.9082], ["Y", 0.873, 0.0761, 0.8689], ["O", 0.6604, 0.9809, 0.6688], ["Mg", 0.615, 0.7136, 0.8677], ["O", 0.8912, 0.2942, 0.8497], ["Mg", 0.8307, 0.0693, 0.7713], ["Y", 0.4214, 0.9609, 0.8693], ["Y", 0.257, 0.5939, 0.7542], ["O", 0.7989, 0.2892, 0.6988], ["Y", 0.4177, 0.9762, 0.7706], ["Mg", 0.3273, 0.0121, 0.6452], ["O", 0.0151, 0.2246, 0.7838], ["O", 0.6768, 0.8342, 0.6222], ["O", 0.4958, 0.5292, 0.8947], ["Y", 0.8345, 0.762, 0.8182], ["Mg", 0.977, 0.4735, 0.6991], ["O", 0.0351, 0.5423, 0.7791], ["O", 0.8231, 0.1068, 0.9111], ["Y", 0.556, 0.4343, 0.7952], ["O", 0.3425, 0.685, 0.9629], ["Mg", 0.8342, 0.005, 0.9456], ["O", 0.6701, 0.3401, 0.8164], ["O", 0.184, 0.8422, 0.8643], ["O", 0.8426, 0.6661, 0.6225], ["O", 0.7436, 0.6206, 0.7777], ["Mg", 0.9949, 0.8116, 0.9465], ["O", 0.1582, 0.4693, 0.7121], ["O", 0.1686, 0.3483, 0.6213], ["O", 0.3537, 0.4567, 0.7764], ["Mg", 0.9772, 0.7741, 0.8765], ["Y", 0.6557, 0.1613, 0.9328], ["O", 0.4772, 0.6702, 0.7291], ["O", 0.6719, 0.8426, 0.9634], ["Y", 0.7491, 0.3829, 0.8611], ["O", 0.4429, 0.7523, 0.7861], ["O", 0.5996, 0.8936, 0.8588], ["O", 0.9052, 0.6135, 0.8456], ["O", 0.5176, 0.5219, 0.6218], ["Mg", 0.4416, 0.5526, 0.6956], ["O", 0.1746, 0.8431, 0.6227], ["O", 0.211, 0.5538, 0.8361], ["O", 0.0451, 0.8226, 0.7979], ["O", 0.8423, 0.1788, 0.9644], ["O", 0.1175, 0.224, 0.868], ["Mg", 0.7042, 0.1693, 0.7316], ["Mg", 0.3743, 0.5692, 0.8138], ["O", 0.8467, 0.8523, 0.8614], ["Mg", 0.6924, 0.6815, 0.6449], ["O", 0.1847, 0.9493, 0.6798], ["Mg", 0.5098, 0.8359, 0.6409], ["Y", 0.1295, 0.7079, 0.8266], ["Y", 0.015, 0.733, 0.6578], ["O", 0.4611, 0.9762, 0.9133], ["O", 0.8601, 0.8077, 0.7349], ["Y", 0.9926, 0.7059, 0.7569], ["Y", 0.8927, 0.3363, 0.8004], ["O", 0.663, 0.3346, 0.9641], ["Mg", 0.1496, 0.1864, 0.6445], ["Mg", 0.4613, 0.169, 0.8211], ["O", 0.235, 0.7919, 0.7493], ["Y", 0.2227, 0.5214, 0.6542], ["O", 0.5063, 0.4994, 0.9625], ["Mg", 0.0174, 0.3559, 0.9408], ["Mg", 0.3528, 0.8627, 0.946], ["O", 0.726, 0.1775, 0.7729], ["Mg", 0.1059, 0.4079, 0.8675], ["Y", 0.3491, 0.3072, 0.8679], ["O", 0.9488, 0.6384, 0.7074], ["O", 0.3555, 0.2973, 0.8228], ["Y", 0.219, 0.2225, 0.7786], ["O", 0.7544, 0.906, 0.7977], ["O", 0.4907, 0.9991, 0.6233], ["O", 0.3046, 0.3677, 0.674], ["O", 0.7165, 0.9733, 0.7361], ["O", 0.8324, 0.1643, 0.6237], ["O", 0.4384, 0.9724, 0.8185], ["Mg", 0.5729, 0.8858, 0.8173], ["O", 0.4901, 0.0425, 0.7253], ["O", 0.0351, 0.54, 0.6587], ["Y", 0.4922, 0.3563, 0.6534], ["O", 0.0022, 0.0163, 0.6225], ["O", 0.5067, 0.0182, 0.9673], ["O", 0.0128, 0.1351, 0.6773], ["O", 0.1776, 0.8475, 0.9641], ["Y", 0.0116, 0.9688, 0.7042], ["Y", 0.7, 0.5225, 0.9327], ["O", 0.8332, 0.6622, 0.9672], ["O", 0.4061, 0.1749, 0.7788], ["O", 0.4762, 0.1623, 0.672], ["O", 0.1768, 0.3493, 0.9628], ["O", 0.4782, 0.1937, 0.8635], ["O", 0.9957, 0.4945, 0.9636], ["O", 0.7107, 0.3563, 0.9064], ["O", 0.8554, 0.8139, 0.6718], ["O", 0.1972, 0.1538, 0.7285], ["O", 0.4227, 0.6995, 0.6732], ["Mg", 0.7817, 0.6627, 0.7036], ["O", 0.6602, 0.3339, 0.6241], ["Y", 0.6988, 0.1966, 0.6582], ["Y", 0.3478, 0.5241, 0.9332], ["Mg", 0.3484, 0.0854, 0.7067], ["O", 0.3368, 0.6791, 0.6202], ["O", 0.574, 0.6127, 0.8279], ["Y", 0.5318, 0.8761, 0.7061], ["Y", 0.6547, 0.7606, 0.7599], ["Mg", 0.8439, 1.0, 0.6497], ["Mg", 0.1519, 0.2857, 0.7044], ["O", 0.6117, 0.5475, 0.6806], ["O", 0.3194, 0.1737, 0.6233], ["O", 0.9933, 0.9865, 0.963]]}, "structure_after_r2scan": {"lattice_angstrom": [[9.228, 5.328, 0.0], [-9.228, 5.328, 0.0], [0.0, 0.0, 46.661]], "sites_fractional": [["Si", 0.999, 0.4994, 0.5804], ["Si", 0.1663, 0.8357, 0.588], ["Si", 0.999, 0.0014, 0.5881], ["Si", 0.1683, 0.3361, 0.5869], ["Si", 0.3351, 0.6674, 0.5863], ["Si", 0.3293, 0.1679, 0.5877], ["Si", 0.5027, 0.5041, 0.5874], ["Si", 0.6698, 0.8333, 0.5872], ["Si", 0.4982, 0.0, 0.5885], ["Si", 0.6633, 0.3301, 0.5894], ["Si", 0.8362, 0.6679, 0.5878], ["Si", 0.83, 0.163, 0.5893], ["C", 0.1663, 0.6679, 0.5738], ["C", 0.3329, 0.0016, 0.5745], ["C", 0.1652, 0.168, 0.5737], ["C", 0.3345, 0.5012, 0.5734], ["C", 0.5019, 0.8352, 0.5741], ["C", 0.4993, 0.3338, 0.5748], ["C", 0.6698, 0.6676, 0.5736], ["C", 0.8333, 0.0009, 0.574], ["C", 0.6658, 0.1664, 0.575], ["C", 0.8308, 0.4979, 0.5745], ["C", 0.0007, 0.8346, 0.5742], ["C", 0.9979, 0.3314, 0.5743], ["Si", 0.1668, 0.6673, 0.5327], ["Si", 0.3333, 0.0008, 0.5338], ["Si", 0.1667, 0.1667, 0.5335], ["Si", 0.3342, 0.5, 0.5333], ["Si", 0.5011, 0.8341, 0.5336], ["Si", 0.4995, 0.3328, 0.534], ["Si", 0.6675, 0.6673, 0.5335], ["Si", 0.8329, 0.9999, 0.5337], ["Si", 0.666, 0.166, 0.5342], ["Si", 0.832, 0.4992, 0.533], ["Si", 1.0, 0.8342, 0.5338], ["Si", 0.9991, 0.3321, 0.5329], ["C", 0.1667, 0.5, 0.52], ["C", 0.3333, 0.8333, 0.52], ["C", 0.1667, 1.0, 0.52], ["C", 0.3333, 0.3333, 0.52], ["C", 0.5, 0.6667, 0.52], ["C", 0.5, 0.1667, 0.52], ["C", 0.6667, 0.5, 0.52], ["C", 0.8333, 0.8333, 0.52], ["C", 0.6667, 1.0, 0.52], ["C", 0.8333, 0.3333, 0.52], ["C", 0.0, 0.6667, 0.52], ["C", 0.0, 0.1667, 0.52], ["Si", 0.1667, 0.5, 0.4794], ["Si", 0.3333, 0.8333, 0.4794], ["Si", 0.1667, 1.0, 0.4794], ["Si", 0.3333, 0.3333, 0.4794], ["Si", 0.5, 0.6667, 0.4794], ["Si", 0.5, 0.1667, 0.4794], ["Si", 0.6667, 0.5, 0.4794], ["Si", 0.8333, 0.8333, 0.4794], ["Si", 0.6667, 1.0, 0.4794], ["Si", 0.8333, 0.3333, 0.4794], ["Si", 0.0, 0.6667, 0.4794], ["Si", 0.0, 0.1667, 0.4794], ["C", 0.1667, 0.6667, 0.4659], ["C", 0.3333, 0.0, 0.4659], ["C", 0.1667, 0.1667, 0.4659], ["C", 0.3333, 0.5, 0.4659], ["C", 0.5, 0.8333, 0.4659], ["C", 0.5, 0.3333, 0.4659], ["C", 0.6667, 0.6667, 0.4659], ["C", 0.8333, 0.0, 0.4659], ["C", 0.6667, 0.1667, 0.4659], ["C", 0.8333, 0.5, 0.4659], ["C", 0.0, 0.8333, 0.4659], ["C", 0.0, 0.3333, 0.4659], ["Si", 0.1667, 0.6667, 0.4254], ["Si", 0.3333, 0.0, 0.4254], ["Si", 0.1667, 0.1667, 0.4254], ["Si", 0.3333, 0.5, 0.4254], ["Si", 0.5, 0.8333, 0.4254], ["Si", 0.5, 0.3333, 0.4254], ["Si", 0.6667, 0.6667, 0.4254], ["Si", 0.8333, 0.0, 0.4254], ["Si", 0.6667, 0.1667, 0.4254], ["Si", 0.8333, 0.5, 0.4254], ["Si", 0.0, 0.8333, 0.4254], ["Si", 0.0, 0.3333, 0.4254], ["C", 1.0, 0.5, 0.412], ["C", 0.1667, 0.8333, 0.412], ["C", 0.0, 0.0, 0.412], ["C", 0.1667, 0.3333, 0.412], ["C", 0.3333, 0.6667, 0.412], ["C", 0.3333, 0.1667, 0.412], ["C", 0.5, 0.5, 0.412], ["C", 0.6667, 0.8333, 0.412], ["C", 0.5, 1.0, 0.412], ["C", 0.6667, 0.3333, 0.412], ["C", 0.8333, 0.6667, 0.412], ["C", 0.8333, 0.1667, 0.412], ["Si", 1.0, 0.5, 0.3715], ["Si", 0.1667, 0.8333, 0.3715], ["Si", 0.0, 0.0, 0.3715], ["Si", 0.1667, 0.3333, 0.3715], ["Si", 0.3333, 0.6667, 0.3715], ["Si", 0.3333, 0.1667, 0.3715], ["Si", 0.5, 0.5, 0.3715], ["Si", 0.6667, 0.8333, 0.3715], ["Si", 0.5, 1.0, 0.3715], ["Si", 0.6667, 0.3333, 0.3715], ["Si", 0.8333, 0.6667, 0.3715], ["Si", 0.8333, 0.1667, 0.3715], ["C", 0.1667, 0.6667, 0.3579], ["C", 0.3333, 0.0, 0.3579], ["C", 0.1667, 0.1667, 0.3579], ["C", 0.3333, 0.5, 0.3579], ["C", 0.5, 0.8333, 0.3579], ["C", 0.5, 0.3333, 0.3579], ["C", 0.6667, 0.6667, 0.3579], ["C", 0.8333, 0.0, 0.3579], ["C", 0.6667, 0.1667, 0.3579], ["C", 0.8333, 0.5, 0.3579], ["C", 0.0, 0.8333, 0.3579], ["C", 0.0, 0.3333, 0.3579], ["H", 0.1667, 0.6667, 0.335], ["H", 0.3333, 0.0, 0.335], ["H", 0.1667, 0.1667, 0.335], ["H", 0.3333, 0.5, 0.335], ["H", 0.5, 0.8333, 0.335], ["H", 0.5, 0.3333, 0.335], ["H", 0.6667, 0.6667, 0.335], ["H", 0.8333, 0.0, 0.335], ["H", 0.6667, 0.1667, 0.335], ["H", 0.8333, 0.5, 0.335], ["H", 0.0, 0.8333, 0.335], ["H", 0.0, 0.3333, 0.335], ["Si", 0.9982, 0.4993, 0.9982], ["Si", 0.164, 0.8308, 0.9996], ["Si", 0.9958, 0.9926, 0.9982], ["Si", 0.1683, 0.3362, 0.9987], ["Si", 0.3334, 0.668, 0.999], ["Si", 0.3333, 0.1654, 0.0071], ["Si", 0.5003, 0.5003, 0.9984], ["Si", 0.6643, 0.8317, 0.9983], ["Si", 0.5035, 0.002, 0.0016], ["Si", 0.668, 0.3308, 0.999], ["Si", 0.8283, 0.6608, 0.0015], ["Si", 0.8357, 0.1684, 0.9997], ["C", 0.1663, 0.6662, 0.0128], ["C", 0.332, 0.9981, 0.0141], ["C", 0.1643, 0.1646, 0.0117], ["C", 0.3345, 0.5007, 0.0124], ["C", 0.4992, 0.8326, 0.0135], ["C", 0.5008, 0.3334, 0.0129], ["C", 0.6633, 0.665, 0.0134], ["C", 0.8338, 0.9995, 0.0126], ["C", 0.6695, 0.1677, 0.0138], ["C", 0.8316, 0.4962, 0.0138], ["C", 0.9987, 0.831, 0.0134], ["C", 0.002, 0.3337, 0.013], ["Si", 0.1661, 0.6661, 0.0533], ["Si", 0.3327, 0.9988, 0.0548], ["Si", 0.1651, 0.1661, 0.054], ["Si", 0.3337, 0.501, 0.0532], ["Si", 0.5002, 0.8327, 0.0536], ["Si", 0.5011, 0.3343, 0.0543], ["Si", 0.6653, 0.6666, 0.0535], ["Si", 0.8331, 0.9994, 0.0532], ["Si", 0.6683, 0.1673, 0.0539], ["Si", 0.8333, 0.4987, 0.0537], ["Si", 0.9993, 0.8325, 0.0537], ["Si", 0.0004, 0.3339, 0.0533], ["C", 0.1667, 0.5, 0.0673], ["C", 0.3333, 0.8333, 0.0673], ["C", 0.1667, 1.0, 0.0673], ["C", 0.3333, 0.3333, 0.0673], ["C", 0.5, 0.6667, 0.0673], ["C", 0.5, 0.1667, 0.0673], ["C", 0.6667, 0.5, 0.0673], ["C", 0.8333, 0.8333, 0.0673], ["C", 0.6667, 1.0, 0.0673], ["C", 0.8333, 0.3333, 0.0673], ["C", 0.0, 0.6667, 0.0673], ["C", 0.0, 0.1667, 0.0673], ["Si", 0.1667, 0.5, 0.1079], ["Si", 0.3333, 0.8333, 0.1079], ["Si", 0.1667, 1.0, 0.1079], ["Si", 0.3333, 0.3333, 0.1079], ["Si", 0.5, 0.6667, 0.1079], ["Si", 0.5, 0.1667, 0.1079], ["Si", 0.6667, 0.5, 0.1079], ["Si", 0.8333, 0.8333, 0.1079], ["Si", 0.6667, 1.0, 0.1079], ["Si", 0.8333, 0.3333, 0.1079], ["Si", 0.0, 0.6667, 0.1079], ["Si", 0.0, 0.1667, 0.1079], ["C", 0.1667, 0.6667, 0.1214], ["C", 0.3333, 0.0, 0.1214], ["C", 0.1667, 0.1667, 0.1214], ["C", 0.3333, 0.5, 0.1214], ["C", 0.5, 0.8333, 0.1214], ["C", 0.5, 0.3333, 0.1214], ["C", 0.6667, 0.6667, 0.1214], ["C", 0.8333, 0.0, 0.1214], ["C", 0.6667, 0.1667, 0.1214], ["C", 0.8333, 0.5, 0.1214], ["C", 0.0, 0.8333, 0.1214], ["C", 0.0, 0.3333, 0.1214], ["Si", 0.1667, 0.6667, 0.1619], ["Si", 0.3333, 0.0, 0.1619], ["Si", 0.1667, 0.1667, 0.1619], ["Si", 0.3333, 0.5, 0.1619], ["Si", 0.5, 0.8333, 0.1619], ["Si", 0.5, 0.3333, 0.1619], ["Si", 0.6667, 0.6667, 0.1619], ["Si", 0.8333, 0.0, 0.1619], ["Si", 0.6667, 0.1667, 0.1619], ["Si", 0.8333, 0.5, 0.1619], ["Si", 0.0, 0.8333, 0.1619], ["Si", 0.0, 0.3333, 0.1619], ["C", 1.0, 0.5, 0.1753], ["C", 0.1667, 0.8333, 0.1753], ["C", 0.0, 0.0, 0.1753], ["C", 0.1667, 0.3333, 0.1753], ["C", 0.3333, 0.6667, 0.1753], ["C", 0.3333, 0.1667, 0.1753], ["C", 0.5, 0.5, 0.1753], ["C", 0.6667, 0.8333, 0.1753], ["C", 0.5, 1.0, 0.1753], ["C", 0.6667, 0.3333, 0.1753], ["C", 0.8333, 0.6667, 0.1753], ["C", 0.8333, 0.1667, 0.1753], ["Si", 1.0, 0.5, 0.2158], ["Si", 0.1667, 0.8333, 0.2158], ["Si", 0.0, 0.0, 0.2158], ["Si", 0.1667, 0.3333, 0.2158], ["Si", 0.3333, 0.6667, 0.2158], ["Si", 0.3333, 0.1667, 0.2158], ["Si", 0.5, 0.5, 0.2158], ["Si", 0.6667, 0.8333, 0.2158], ["Si", 0.5, 1.0, 0.2158], ["Si", 0.6667, 0.3333, 0.2158], ["Si", 0.8333, 0.6667, 0.2158], ["Si", 0.8333, 0.1667, 0.2158], ["C", 0.1667, 0.6667, 0.2294], ["C", 0.3333, 0.0, 0.2294], ["C", 0.1667, 0.1667, 0.2294], ["C", 0.3333, 0.5, 0.2294], ["C", 0.5, 0.8333, 0.2294], ["C", 0.5, 0.3333, 0.2294], ["C", 0.6667, 0.6667, 0.2294], ["C", 0.8333, 0.0, 0.2294], ["C", 0.6667, 0.1667, 0.2294], ["C", 0.8333, 0.5, 0.2294], ["C", 0.0, 0.8333, 0.2294], ["C", 0.0, 0.3333, 0.2294], ["H", 0.1667, 0.6667, 0.2523], ["H", 0.3333, 0.0, 0.2523], ["H", 0.1667, 0.1667, 0.2523], ["H", 0.3333, 0.5, 0.2523], ["H", 0.5, 0.8333, 0.2523], ["H", 0.5, 0.3333, 0.2523], ["H", 0.6667, 0.6667, 0.2523], ["H", 0.8333, 0.0, 0.2523], ["H", 0.6667, 0.1667, 0.2523], ["H", 0.8333, 0.5, 0.2523], ["H", 0.0, 0.8333, 0.2523], ["H", 0.0, 0.3333, 0.2523], ["O", 0.8771, 0.6844, 0.913], ["O", 0.1436, 0.4301, 0.9087], ["Y", 0.8385, 0.0356, 0.8685], ["O", 0.6572, 0.9729, 0.6701], ["Mg", 0.5933, 0.6804, 0.8684], ["O", 0.8686, 0.2617, 0.8506], ["Mg", 0.8131, 0.0527, 0.775], ["Y", 0.3886, 0.9164, 0.8706], ["Y", 0.2613, 0.5861, 0.7539], ["O", 0.7914, 0.2786, 0.6999], ["Y", 0.402, 0.9514, 0.7728], ["Mg", 0.3242, 0.005, 0.6452], ["O", 0.0089, 0.1896, 0.7868], ["O", 0.674, 0.8293, 0.6226], ["O", 0.4777, 0.504, 0.896], ["Y", 0.8271, 0.7381, 0.8177], ["Mg", 0.9726, 0.4597, 0.6987], ["O", 0.0473, 0.5351, 0.7792], ["O", 0.7941, 0.0718, 0.9105], ["Y", 0.5369, 0.4065, 0.7977], ["O", 0.3362, 0.6746, 0.9635], ["Mg", 0.8283, 0.9946, 0.9458], ["O", 0.6029, 0.3019, 0.8267], ["O", 0.1563, 0.7774, 0.8674], ["O", 0.8403, 0.6601, 0.6225], ["O", 0.726, 0.5927, 0.7788], ["Mg", 0.9855, 0.7967, 0.9463], ["O", 0.1537, 0.4569, 0.7121], ["O", 0.1654, 0.341, 0.6215], ["O", 0.3323, 0.4333, 0.7761], ["Mg", 0.9577, 0.7363, 0.8763], ["Y", 0.6419, 0.1392, 0.9322], ["O", 0.4785, 0.6577, 0.7286], ["O", 0.6653, 0.8371, 0.964], ["Y", 0.7465, 0.3693, 0.8614], ["O", 0.446, 0.7617, 0.7811], ["O", 0.5719, 0.8575, 0.8588], ["O", 0.8889, 0.5881, 0.8431], ["O", 0.5147, 0.5168, 0.6222], ["Mg", 0.4411, 0.5465, 0.6945], ["O", 0.172, 0.8371, 0.6228], ["O", 0.1582, 0.4935, 0.8334], ["O", 0.0344, 0.803, 0.7972], ["O", 0.8395, 0.1722, 0.964], ["O", 0.0797, 0.183, 0.87], ["Mg", 0.7043, 0.1672, 0.7344], ["Mg", 0.3211, 0.4769, 0.8183], ["O", 0.8217, 0.8134, 0.8617], ["Mg", 0.6903, 0.6748, 0.6446], ["O", 0.1806, 0.9374, 0.6801], ["Mg", 0.5069, 0.83, 0.6417], ["Y", 0.1306, 0.6972, 0.8246], ["Y", 0.012, 0.7235, 0.6576], ["O", 0.4494, 0.9499, 0.9136], ["O", 0.8562, 0.7921, 0.7353], ["Y", 0.9875, 0.6848, 0.7563], ["Y", 0.9367, 0.3324, 0.8034], ["O", 0.6583, 0.3236, 0.9642], ["Mg", 0.1471, 0.1786, 0.6444], ["Mg", 0.3998, 0.1284, 0.8255], ["O", 0.2266, 0.7814, 0.7482], ["Y", 0.2196, 0.5143, 0.6541], ["O", 0.4995, 0.4905, 0.9632], ["Mg", 0.0136, 0.35, 0.9428], ["Mg", 0.3423, 0.849, 0.9469], ["O", 0.7513, 0.1973, 0.7753], ["Mg", 0.073, 0.3679, 0.8695], ["Y", 0.3102, 0.2689, 0.8725], ["O", 0.944, 0.6238, 0.7072], ["O", 0.3249, 0.2932, 0.826], ["Y", 0.2077, 0.1983, 0.7757], ["O", 0.7453, 0.8808, 0.799], ["O", 0.4896, 0.9941, 0.6238], ["O", 0.3028, 0.3598, 0.6735], ["O", 0.7115, 0.9653, 0.7385], ["O", 0.8284, 0.1571, 0.6241], ["O", 0.3587, 0.9168, 0.8202], ["Mg", 0.5501, 0.8029, 0.8182], ["O", 0.4882, 0.0384, 0.728], ["O", 0.0296, 0.5284, 0.6582], ["Y", 0.4906, 0.348, 0.6529], ["O", 0.9993, 0.0098, 0.6227], ["O", 0.496, 0.0093, 0.9675], ["O", 0.0102, 0.1254, 0.6775], ["O", 0.1699, 0.84, 0.9645], ["Y", 0.0065, 0.9569, 0.7042], ["Y", 0.6873, 0.5027, 0.9335], ["O", 0.8229, 0.6531, 0.9673], ["O", 0.3881, 0.1563, 0.7826], ["O", 0.4721, 0.1534, 0.6724], ["O", 0.1736, 0.3418, 0.9636], ["O", 0.3793, 0.1176, 0.8673], ["O", 0.9945, 0.493, 0.9641], ["O", 0.6839, 0.3296, 0.9054], ["O", 0.8524, 0.8041, 0.6721], ["O", 0.1971, 0.1429, 0.7276], ["O", 0.4159, 0.6948, 0.6742], ["Mg", 0.7785, 0.65, 0.7033], ["O", 0.6582, 0.3272, 0.6244], ["Y", 0.6954, 0.188, 0.6588], ["Y", 0.3412, 0.5135, 0.934], ["Mg", 0.3458, 0.0734, 0.7071], ["O", 0.3351, 0.6739, 0.6206], ["O", 0.5391, 0.6025, 0.8267], ["Y", 0.5303, 0.8715, 0.7079], ["Y", 0.6524, 0.7455, 0.7597], ["Mg", 0.8408, 0.9939, 0.6495], ["Mg", 0.1524, 0.2768, 0.7037], ["O", 0.6096, 0.5387, 0.6802], ["O", 0.3168, 0.1671, 0.6234], ["O", 0.9886, 0.9778, 0.963]]}, "definitions": "The barrier for holes is the channel's valence edge less the insulator's, and that for electrons is the insulator's conduction edge less the channel's. By our own rule, the glass's valence edge passes over one filled level for every 20 anions, which in oxides usually puts it 0.2 to 0.7 eV under the highest, and with nitrogen can put it further. Its conduction edge passes over up to as many empty levels that are spread over fewer than ten atoms.", "run_times": ["r²SCAN and HSE06 on the channel's crystal (8 atoms): 8 s on 16 vCPUs (Intel Xeon).", "melt, quench and vibrations of the glass with PET-MAD, 6 runs (108 atoms): 1,428 to 1,977 s each on 4 vCPUs (AMD EPYC).", "r²SCAN relaxation of the glass in the DFT code, 6 runs (108 atoms): 84 to 479 s each on 16 vCPUs (AMD EPYC, Intel Xeon).", "levels of the glass in the DFT code, once with HSE06 and twice with dielectric-dependent PBE0, 6 runs (108 atoms): 195 to 563 s each on 16 vCPUs (AMD EPYC, Intel Xeon).", "melt and quench of the insulator on the channel with PET-MAD, 10 runs (279 atoms): 1,160 to 1,906 s each on 16 vCPUs (AMD EPYC).", "r²SCAN relaxation of the stack in the DFT code, 10 runs (375 atoms): 198 to 315 s each on 16 vCPUs (AMD EPYC, Intel Xeon)."]}